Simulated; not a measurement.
{"property": "XPS core-level shifts at a defect", "host": "Hf₀.₅Zr₀.₅O₂ in hafnia's polar orthorhombic form, with Hf and Zr in alternate (001) planes", "formula": "HfZrO4", "space_group": "Pc", "defect": "a vacancy of O", "symbol": "v_O(-2)", "charge": -2, "series": ["Core-level shifts of the host's atoms around native defects in Hf₀.₅Zr₀.₅O₂ in hafnia's polar orthorhombic form, with Hf and Zr in alternate (001) planes"], "method": "Every value is calculated by DFT, and not measured, in the plane-wave PAW program VASP 6.6.1. The cell has 144 sites, on a lattice from r²SCAN in our DFT code, with one mean-value k-point, a cutoff of 410 eV and the PAW files Hf_sv_GW, O and Zr_sv. The start is the lowest state of this charge in an earlier search of many sites, shapes and spins, in r²SCAN and HSE06. Its relaxation is in the meta-GGA r²SCAN, as a closed shell. That state's bonds, charges and core levels are used to choose at most three atoms, within 5.5 Å of the defect. On that structure, r²SCAN, the screened hybrid HSE06 and the GGA PBEsol give each one's binding energy as the difference of two total energies (ΔSCF), without and with a whole core hole. Its electron leaves the cell, the valence electrons relax, and the atoms and the other core electrons are held. The hole has no spin, and there is no spin–orbit coupling. Such an energy holds a constant of the PAW file, so only its shift is given, from a reference in the same supercell. Our own code aligns each cell with the perfect one by its far atoms' core levels, and takes out the potential of a charged defect's images, as Kumagai and Oba's point charges (Phys. Rev. B 89, 195205) in the crystal's calculated static permittivity. Bader charges are from critic2, with the smooth valence density summed in the whole density's basins, so they can differ from all-electron ones. The warm-ups start from neutral atoms' density, which in a charged cell draws a harmless warning from VASP's mixer (BRMIX).", "definitions": "A positive shift is to a higher binding energy. It's that between two peaks of one sample, with one Fermi level, in the limit of few defects. A defect that moves the Fermi level also moves all the peaks together, which isn't counted. A charged defect's own potential is counted, with no screening by free carriers or by a nearby defect of the other sign. The initial-state part is from the Kohn–Sham core level in the ground state, and the screening part is the rest, which is negative where the electrons screen the hole better than at the reference. The final state is the one that an SCF with a closed shell reached, and there are no satellites, widths or intensities. Few atoms lie beside a dilute defect, so a shift doesn't show that its peak could be seen. A small v is a vacancy.", "lab_check": "This method missed its lab check, whose mark was a mean miss of 25%. On 36 shifts of a host's atom with one or two known bonds changed, r²SCAN's mean miss was 0.63 eV, or 56% of the measured shifts' mean size (59% in HSE06 and 52% in PBEsol). Of the 34 that were measured at 0.3 eV or more, it gave 33 the right sign and 1 almost no shift, but it gave the smaller shift of Si–H in silicon the wrong sign. All are lines of O, C, Si, Ge or As, so no metal's line was checked, and none was measured at a lone defect in a bulk crystal. They are of the same bond at a surface, at an interface or in a film, where its strain, screening and charge differ. Our shift was too large in 13 of the 14 where our defect was charged (mostly O–H), and too small in 15 of the 22 where it was neutral. On 6 shifts between two forms of a guest, mostly in heavily doped or implanted samples, r²SCAN's mean miss was 2.55 eV (89%), with every sign right. Most of that miss is from two shifts in SiO₂ between forms of opposite charge, which it made about 2.5 times too large.", "known_error": "In our tests in r²SCAN, a cell about twice as large moved 35 shifts at 16 charged defects by a mean 0.02 eV (1.5% of their mean size) and at most 0.08, and 12 shifts at 6 neutral ones by a mean 0.04 eV (6%) and at most 0.15, at a deep defect in silicon. A cutoff of 600 eV with harder PAW files for the light elements moved 20 shifts by a mean 0.01 eV (0.7%). Like atoms' core levels in the perfect cells differ by up to 0.04 eV, and mostly by under 0.01, so a shift of under 0.1 eV means little. Searching 61 defects again, with three times the random moves, found a lower state at 7 of their 183 stable charges (4%).", "notes": ["Any electrons in the empty site are counted in its neighbours' Bader charges, and can be shared out unevenly among like atoms, so only their sum is reliable.", "In our tests on a few gas molecules, this PAW file for Hf, with its frozen core, made Hf 4f shifts from the HfO₂ molecule's line about 0.3 eV (19%) larger than all-electron ΔSCF's in PySCF."], "lines": [{"line": "Zr 3d", "atom": "Zr2", "which": "the Zr whose bonds the defect changes most, or one of several such, which is on or near a site of its own, 2.0 Å from the nearest part of the defect", "neighbours_in_r²SCAN": "6 O at 2.09 to 2.51 Å", "Bader_charge_in_r²SCAN_e": 2.03, "against": "the line of Zr in the perfect crystal", "note": "With the hole the far atoms feel only part of the charge that they do of a hole in the perfect crystal (64% in r²SCAN, 61% in HSE06 and 72% in PBEsol). So some charge may have fallen towards that hole, or another final state may lie close by, and this shift is less sure.", "shift_eV": {"r²SCAN": -2.69, "HSE06": -3.02, "PBEsol": -2.37}, "agreement_between_methods": "The three methods agree on the sign. They span 0.65 eV, or 24% of their mean size.", "parts_in_r²SCAN_eV": {"initial_state": -1.67, "screening": -1.02}, "alignment_and_images_included_in_r²SCAN_eV": -0.31, "reference_sites_in_r²SCAN": [{"neighbours": "7 O at 2.04 to 2.26 Å", "Bader_charge_e": 2.67}]}, {"line": "O 1s", "atom": "O18", "which": "of the O at and around the defect, the one with the largest initial-state shift, which is on or near a site of its own, 4.2 Å from the nearest part of the defect", "neighbours_in_r²SCAN": "1 Hf at 2.08 Å and 2 Zr at 2.11 to 2.23 Å", "Bader_charge_in_r²SCAN_e": -1.33, "against": "the line of O on the same kind of site in the perfect crystal", "shift_eV": {"r²SCAN": -0.68, "HSE06": -0.71, "PBEsol": -0.63}, "shift_from_the_mean_line_of_all_its_sites_eV": {"r²SCAN": -0.9, "HSE06": -0.94, "PBEsol": -0.85}, "agreement_between_methods": "The three methods agree on the sign. They span 0.08 eV, or 12% of their mean size.", "parts_in_r²SCAN_eV": {"initial_state": -0.55, "screening": -0.13}, "alignment_and_images_included_in_r²SCAN_eV": -0.29, "reference_sites_in_r²SCAN": [{"share": 0.25, "neighbours": "2 Hf at 2.12 to 2.24 Å and 2 Zr at 2.15 to 2.26 Å", "Bader_charge_e": -1.34, "shift_from_the_mean_eV": 0.21}, {"share": 0.25, "neighbours": "2 Hf at 2.13 to 2.25 Å and 2 Zr at 2.13 to 2.26 Å", "Bader_charge_e": -1.34, "shift_from_the_mean_eV": 0.23}, {"share": 0.25, "neighbours": "2 Hf at 2.04 to 2.13 Å and 1 Zr at 2.17 Å", "Bader_charge_e": -1.32, "shift_from_the_mean_eV": -0.22}, {"is_this_atom's": true, "share": 0.25, "neighbours": "2 Zr at 2.04 to 2.16 Å and 1 Hf at 2.13 Å", "Bader_charge_e": -1.32, "shift_from_the_mean_eV": -0.22}]}, {"line": "Hf 4f", "atom": "Hf3", "which": "the Hf whose bonds the defect changes most, or one of several such, which is on or near a site of its own, 2.1 Å from the nearest part of the defect", "neighbours_in_r²SCAN": "6 O at 2.06 to 2.25 Å", "Bader_charge_in_r²SCAN_e": 2.03, "against": "the line of Hf in the perfect crystal", "shift_eV": {"r²SCAN": -1.79, "HSE06": -1.86, "PBEsol": -1.61}, "agreement_between_methods": "The three methods agree on the sign. They span 0.25 eV, or 14% of their mean size.", "parts_in_r²SCAN_eV": {"initial_state": -1.01, "screening": -0.78}, "alignment_and_images_included_in_r²SCAN_eV": -0.31, "reference_sites_in_r²SCAN": [{"neighbours": "7 O at 2.04 to 2.25 Å", "Bader_charge_e": 2.66}]}], "structure_in_r²SCAN": {"shape": "A 4-fold site of O is empty. The empty site of O is of kind 2 of 4, which has 2 Hf at 2.13 to 2.25 Å and 2 Zr at 2.13 to 2.26 Å in the perfect crystal.", "largest_force_eV_per_Å": 0.03, "triplet_above_the_closed_shell_at_this_structure_and_k_point_eV": 0.34, "nearest_and_most_shifted_atoms": {"columns": "atom, x, y and z (Å from the defect's middle), Bader charge (e), and initial-state shift (eV; Hf 4f, O 1s and Zr 3d) from its own site in the perfect crystal, or for one of the defect's own atoms from its reference", "rows": ["Zr1 -1.279 0.855 -1.167 +2.11 -1.29", "Zr2 1.077 -1.291 -1.136 +2.03 -1.67", "Hf3 -1.071 -1.325 1.177 +2.03 -1.01", "Hf4 1.617 0.970 1.210 +2.20 -0.73", "O5 0.173 0.015 2.442 -1.37 -0.25", "O6 0.677 -2.352 0.625 -1.33 -0.09", "O7 0.192 0.026 -2.553 -1.37 -0.25", "O8 -2.679 -0.352 0.048 -1.34 -0.21", "O9 2.694 -0.394 0.004 -1.36 -0.36", "O10 -1.896 1.954 0.641 -1.34 -0.30", "O11 0.715 2.711 0.600 -1.34 -0.26", "O12 -0.490 -2.520 -2.197 -1.32 -0.41", "O13 -0.490 2.687 -2.001 -1.34 -0.49", "O14 -2.435 -0.445 -2.544 -1.35 -0.39", "O15 -2.459 -0.373 2.546 -1.34 -0.37", "O16 2.145 2.010 -2.048 -1.32 -0.28", "O17 2.873 -0.320 -2.592 -1.33 -0.43", "O18 2.104 -3.080 -1.978 -1.33 -0.55"]}, "primitive_cell_Å": ["0.0000 5.0511 0.0000", "-0.0077 0.0000 5.0781", "5.2654 0.0000 -0.0080"], "supercell_matrix": [[-2, 1, -1], [1, -2, -1], [-1, -2, 1]], "nearest_image_Å": 12.5}, "run_times": ["r²SCAN relaxation in VASP, with core levels and a triplet's single point (143 atoms): 684 s on 16 vCPUs (Intel Xeon).", "r²SCAN relaxation of the perfect cell in VASP, with core levels (144 atoms): 748 s on 16 vCPUs (AMD EPYC).", "r²SCAN single point in VASP, and its Bader charges in critic2, 2 runs (143 to 144 atoms): 243 to 276 s each on 16 vCPUs (AMD EPYC, Intel Xeon).", "r²SCAN single points without a core hole and with each, in VASP, from a semilocal warm-up, 4 runs (143 to 144 atoms): 438 to 1,071 s each on 16 vCPUs (AMD EPYC, Intel Xeon).", "HSE06 single point without a core hole, in VASP, from a semilocal warm-up, 2 runs (143 to 144 atoms): 1,276 to 1,352 s each on 16 vCPUs (AMD EPYC).", "HSE06 single point with a core hole, in VASP, from a semilocal warm-up, 9 runs (143 to 144 atoms): 953 to 1,467 s each on 16 vCPUs (AMD EPYC, Intel Xeon).", "PBEsol single points without a core hole and with each, in VASP, from a semilocal warm-up, 4 runs (143 to 144 atoms): 208 to 777 s each on 16 vCPUs (AMD EPYC, Intel Xeon).", "PBEsol single point without a core hole, in VASP, from a semilocal warm-up (144 atoms): 122 s on 16 vCPUs (AMD EPYC)."]}